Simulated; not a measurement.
{"formula": "LiCl", "space_group": "Fm-3m", "property": "effective masses", "method": {"name": "r²SCAN without spin–orbit coupling or phonons, as the bare bands' conductivity masses, averaged over each edge's carriers at 300 K", "program": "The DFT code and BoltzTraP2 26.3.1", "known_error": "In our tests against HSE06 with spin–orbit coupling, r²SCAN's mean masses were 8% off for the electrons of 12 semiconductors and 13% off for the holes of nine, which were mostly too light."}, "notes": ["The distance to the next band is the least at one k-point, among the states within 0.1 eV of the edge.", "Spin–orbit coupling splits a degenerate valence top, and in our tests on nine cubic crystals made the holes' density-of-states mass 1.8 times lighter.", "The remaining notes are on the crystal's structure and ground state.", "The gap of a halide in r²SCAN is typically 25 to 35% too narrow, by our tests."], "structure": {"cell": {"a": 5.113}, "sites": [["Li", "4a", 0, 0, 0], ["Cl", "4b", 0.5, 0.5, 0.5]], "relaxed_in": "r²SCAN", "starting_structure": "a measured one from the Crystallography Open Database"}, "values": {"electron_mass_mₑ": 0.48, "electron_density_of_states_mass_mₑ": 0.48, "effective_density_of_conduction_states_at_300_K_per_cm3": 8.3e+18, "conduction_bottom_at": "Γ", "distance_to_the_next_conduction_band_eV": 4.95, "hole_mass_mₑ": 1.8, "hole_density_of_states_mass_mₑ": 11, "effective_density_of_valence_states_at_300_K_per_cm3": 8.6e+20, "valence_top_at": "Γ", "distance_to_the_next_valence_band_eV": 0.0}, "ground_state": {"method": "r²SCAN", "program": "dft", "energy_above_hull_meV_per_atom": 0, "magnetic_order": "none"}, "notes_on_the_results": {"notes": ["Three bands meet at the valence top, to within 5 meV."]}, "run_times": {"this_property": ["r²SCAN single point with band energies, 7 runs (2 atoms, 7×7×7 k-mesh): from 4 s (bands at 72 k-points) to 5 s (bands at 320 k-points) on 4 vCPUs (AMD EPYC), summing to 30 s.", "BoltzTraP2, band interpolation and Boltzmann transport (2 atoms, 4 bands, 516 irreducible k-points): 74 s on 4 vCPUs (AMD EPYC).", "Together these used 6.9 vCPU-minutes."]}}